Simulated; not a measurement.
{"formula": "Y2Ru2O7", "space_group": "Fd-3m", "property": "surface energy and band edges", "of": {"face": "(3 1 1)", "terminations": ["Y (out of Y3Ru), with 1.5 O (out of 2 O) at 0.26 Å, O at 0.72 Å, 2 O at 1.02 Å and YRu3O2 at 1.53 Å beneath it as cut", "O, with 0.5 O (out of 2 O) at 0.89 Å, Y2Ru (out of Y3Ru) at 1.16 Å and 2 O at 1.41 Å beneath it as cut"]}, "method": {"name": "r²SCAN on a slab", "program": "dft", "known_error": "Magnets with a gap are untested, and on ten faces of other crystals ionisation energies were on average 0.8 eV too low in r²SCAN and 0.4 eV off in HSE06, and up to 1.7 and 1.1 too low."}, "notes": ["The slab was started in the crystal's magnetic order, and no other was tried at the face.", "The moments are sizes, for each element's outermost atoms, however deep those lie. Each is within a sphere whose radius is about 0.4 of its atom's shortest bond, so a change in that bond at the face changes the value by that alone.", "The cut isn't flat, but goes round some atoms.", "The cut breaks 16.4 Y–O (2.20 to 2.46 Å) and 8.2 Ru–O (1.99 to 2.01 Å) bonds per nm², for the two new faces together.", "The slab's two sides differ, so its energy and stress are their means, and any pair of numbers is in the order of the terminations.", "The slab's atoms weren't shaken in DFT, so any distortion that orders the orbitals at the face may have been missed. In our tests with a U on six faces whose ions have a choice of orbitals, shaking lowered two surface energies, by 12 and 23%.", "The slab is bare and stoichiometric. A learned potential (PET-OMat) chose its cut and starting positions, from which r²SCAN relaxed it, with its middle held. A reconstruction may have been missed.", "The remaining notes are on the crystal's structure and ground state.", "r²SCAN can choose the wrong magnetic order, or give one to a crystal that really has none."], "caution": "Some of these results are doubtful; see the notes after them.", "values": {"mean_surface_energy_J_per_m2": 1.95, "ionisation_energy_eV": [3.48, 5.02], "electron_affinity_eV": [3.35, 4.89], "mean_tensile_surface_stress_averaged_over_directions_N_per_m": -0.2, "outer_atoms_move_out_from_slab_middle_A": [{"Y": -0.2}, {"O": -0.11}], "moment_within_spheres_of_topmost_atoms_μB": [{"Ru": {"least": 0.52, "greatest": 1.27}}, {"Ru": {"least": 0.26, "greatest": 0.94}}], "their_moment_within_spheres_in_the_crystal_μB": [{"Ru": 1.18}, {"Ru": 1.18}]}, "structure": {"origin_choice": 2, "cell": {"a": 10.149}, "sites": [["Y", "16c", 0, 0, 0], ["Ru", "16d", 0.5, 0.5, 0.5], ["O", "8a", 0.125, 0.125, 0.125], ["O", "48f", 0.4138, 0.125, 0.125]], "relaxed_in": "r²SCAN", "starting_structure": "a calculated one from the Materials Project", "slab": {"atoms": 264, "thickness_A": 18.4, "surface_cell": {"a": 12.43, "b": 14.35, "gamma": 106.8}}}, "ground_state": {"method": "r²SCAN", "program": "dft", "energy_above_hull_meV_per_atom": 0, "magnetic_order": "antiferromagnetic", "kind_of_order_is_decided_in_this_method": false}, "notes_on_the_results": {"notes": ["Relaxing moves O atoms by up to 1.0 Å, so the values are of a face that has rearranged, and may no longer end as it was cut.", "HSE06 wasn't run on this slab, and so gives no band edges, but it gives the crystal a gap of 1.58 eV.", "Another cut of this face, which the learned potential puts about as low or lower, wasn't calculated to the end or failed a check.", "The remaining notes are on the crystal's structure and ground state.", "The magnetic order is undecided, since the states that were compared may fill their orbitals differently.", "In its magnetic order, a distortion shifts atoms by up to 0.02 Å, which is averaged out in the structure that is given.", "Without a U, the gap in r²SCAN of a compound with moments on an open d shell can be several times too narrow.", "The ground state leaves out spin–orbit coupling, which is strong on Ru, and can change or remove the moments, and with them the order and any gap."]}, "run_times": {"this_property": ["The learned potential PET-OMat, first guess at the structure, which DFT may not use (44 atoms): 7 s on 4 vCPUs (Intel Xeon).", "The learned potential PET-OMat, screening and relaxations of candidate slabs, 6 runs: from 9 s (at most 96 atoms) to 12 min (at most 200 atoms, 4 faces) on 16 vCPUs (AMD EPYC), summing to 24 min.", "r²SCAN single point, 14 runs (spin-polarised): from 47 s (44 atoms, 60 k-points) to 75 min (132 atoms, 16 k-points, cell with vacuum) on 16 vCPUs, summing to 3.7 h.", "r²SCAN single point, 8 runs (spin-polarised): from 13 min (44 atoms, 440 k-points) to 7.8 h (264 atoms, 20 k-points, cell with vacuum) on 32 vCPUs, summing to 17 h.", "r²SCAN relaxation in a fixed cell, 4 runs (spin-polarised, cell with vacuum): from 70 min (88 atoms, 24 k-points, 5 steps) to 4.6 h (132 atoms, 16 k-points, 5 steps) on 16 vCPUs (AMD EPYC), summing to 8.9 h.", "r²SCAN relaxation in a fixed cell, 5 runs (spin-polarised, cell with vacuum): from 2.4 h (176 atoms, 4 k-points, 20 steps) to 5.7 h (88 atoms, 16 k-points, 10 steps) on 32 vCPUs, summing to 19 h.", "r²SCAN single point with band energies, 2 runs (bands at 14 k-points, spin-polarised, cell with vacuum): 2.2 h (264 atoms, 6 k-points) and 2.6 h (132 atoms, 48 k-points) on 32 vCPUs (AMD EPYC).", "r²SCAN single point with band energies, 4 runs (spin-polarised): from 27 s (44 atoms, 18 k-points, bands at 1 k-point) to 94 min (132 atoms, 16 k-points, bands at 20 k-points, cell with vacuum) on 16 vCPUs, summing to 2.4 h.", "HSE06 single point with band energies (44 atoms, 18 k-points, bands at 1 k-point, spin-polarised): 7.7 min on 32 vCPUs (AMD EPYC).", "HSE06 single point, 3 runs (88 atoms, spin-polarised, cell with vacuum): from 1.9 h (6 k-points) to 2.3 h (9 k-points) on 32 vCPUs (AMD EPYC), summing to 6.4 h.", "r²SCAN relaxation in a fixed cell, with its SCF unconverged, 2 runs (88 atoms, spin-polarised, cell with vacuum): 21 min (12 k-points) and 41 min (16 k-points) on 16 vCPUs (AMD EPYC).", "HSE06 single point, with its SCF unconverged (88 atoms, 9 k-points, spin-polarised, cell with vacuum): 11 min on 32 vCPUs (AMD EPYC).", "r²SCAN single point, with its SCF unconverged, 2 runs (264 atoms, 6 k-points, spin-polarised, cell with vacuum): 7.0 to 11 h each on 32 vCPUs (AMD EPYC).", "r²SCAN single point, out of memory (264 atoms, 6 k-points, spin-polarised, cell with vacuum): 2 s on 32 vCPUs (AMD EPYC).", "Together these used 2338 vCPU-hours.", "These runs were for 6 cuts of its faces together."]}}